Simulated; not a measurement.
{"reaction": "[Ce(C₄H₅O₆)(H₂O)₆]³⁺ ⇌ [Ce(C₄H₄O₆)(H₂O)₆]²⁺ + H⁺", "what": "Loss of a proton from Ce(IV) with 1 × L-tartrate, at a net charge of +3", "ligand": {"name": "L-tartrate", "as_a_neutral_molecule": "C₄H₆O₆", "SMILES_without_its_movable_protons,_and_with_its_donors_numbered": "[O-:2]C(=[O:3])[C@H]([O-:1])[C@@H]([O-:6])C([O-:4])=[O:5]"}, "about": "An equilibrium in water at 25 °C and infinite dilution, of the sort that decides what wet etches, cleans and polishes dissolve and keep in solution. A complex here has one central atom, and is given in its lowest form found, with whatever number of bound waters that has. Ions and ligands are crossed to fill series, so many of these species would really precipitate, polymerise or react further, or form too slowly to be seen, and none of that is considered.", "series": ["Loss of a proton from M(IV) with 1 × L-tartrate, at a net charge of +3", "Loss of a proton from Ce(IV) with 1 × L, at a net charge of +3", "Loss of a proton from Ce(IV) with n × L-tartrate, at a net charge of +5 − 2n", "Loss of a proton from Ce(IV) with 1 × L-tartrate, at a net charge of q"], "method": {"solvent": "There are two models of the water, both inside a continuum. The fuller one gives each solute 12 explicit outer waters, beyond any that are bound to its centre. The other has no outer waters. The continuum has no hydrogen bonds, and hydrates small or highly charged ions too weakly, so without outer waters a reaction that neutralises charge is often too favourable by many powers of ten.", "structures": "The learned potential OrbMol-v2, with a cheap continuum and corrections from DFT, searched the number of bound waters, the donors, the protons' places, the shape and the conformation. The lowest forms were then relaxed in B3LYP-D4 by PySCF, in C-PCM water with SMD's radii, with def2-SVP on H to F, def2-TZVP on heavier atoms (less the main groups' f functions), and diffuse functions on N, chalcogens and halogens. They were ranked by their free energy in ωB97M-V, the main method, less 8 kJ/mol for each bound water, which is our estimate of its gain from outer waters. The lowest was given outer waters, as were any close second and any likely form with one or two more bound waters, which may last only among outer ones. The lowest of those was then taken, by that method and the potential's vibrations, or by DFT's own where those were in doubt. It's used in every method. The model with no outer waters uses the form from which that cluster was begun, which needn't be its own lowest. Except under its clusters, a species is described below as it is with no outer waters.", "outer_waters": "The learned potential searched about 250 arrangements of the outer waters on that form, and B3LYP-D4 relaxed the whole of the likeliest cluster in which the solute keeps its protons and ligands. Its vibrations are from one-sided differences of DFT's forces, less the potential's estimate of their anharmonic error. A solute X has the chemical potential of X(H₂O)₁₂, less that of (H₂O)₁₂ at a twelfth of the liquid's concentration. One minimum so stands for the liquid's many arrangements. Bound waters may come off as it relaxes, which leaves more than 12 outer ones, and those further ones are subtracted at water's own chemical potential. The solute's conformation isn't searched again among the waters, so it may keep an inner hydrogen bond that they would really open. A free ligand, or an ion with only water's ligands, usually has the mean of two or three independent searches. Any CCSD(T) value with outer waters is ωB97M-V's, plus what CCSD(T) changes in the reaction without them, in which each proton is for this counted as H₃O⁺ less H₂O. There is none if a species has another form among the waters.", "free_energies": "All methods share the terms for nuclear motion: a rigid rotor with B3LYP-D4's unscaled harmonic vibrations, from differences of its forces, with Grimme's free-rotor entropy for modes under about 100 cm⁻¹. Small imaginary wavenumbers, which waters' nearly free turns often give, count as real. The terms include the spin's multiplicity and the symmetry number, which for a complex and its clusters is that of its donors on the nearest ideal polyhedron, halved if it's chiral and its ligand isn't. A linear complex has the whole molecule's, if that is larger. Other forms, conformers and orbital degeneracy aren't counted. Solutes are at 1 mol/L, and water is the pure liquid.", "stand_ins": "So it searched again, with a closed-shell element standing in for the centre, for the forms and outer waters of [Ce(C₄H₅O₆)(H₂O)₆]³⁺, and for the forms and outer waters of [Ce(C₄H₄O₆)(H₂O)₆]²⁺. DFT relaxed both results with the real element, and the second was taken if it was clearly lower or a new form.", "energies": "Final energies are single points by PySCF, in the def2-TZVPD basis with density fitting, in SMD's continuum of water at 25 °C, with SMD18's radii for Br and I and at least 2 Å for each metal. Elements past Kr have def2's scalar-relativistic core potentials, and there is no other relativity, no spin–orbit coupling and no counterpoise correction. The second continuum is C-PCM, with 1.2 times the van der Waals radii (1.32 Å for H, and at least 2.4 Å for metals) and no surface tensions. The values in a vacuum are on the same structures. There most ions with two or more negative charges don't bind their last electrons, which only the basis holds in. Ce has def2-TZVP, with no diffuse functions.", "water": "With outer waters, a water molecule's chemical potential is the step from (H₂O)₁₂ to (H₂O)₁₃, by the means of about 16 searches of each. Without them, it's that of one molecule in the continuum, at 55.34 mol/L.", "protons": "With outer waters, the proton's chemical potential is calculated, as the step from (H₂O)₁₂ to H⁺(H₂O)₁₂. Without them it isn't calculated: its hydration free energy is −1112.5 kJ/mol, which Tissandier and colleagues derived from measurements (as given by Kelly, Cramer and Truhlar, J. Phys. Chem. B 111, 408).", "properties": "Charges, spins and Wiberg's bond orders are of ωB97M-V's orbitals in SMD, in intrinsic atomic orbitals that are built on the free atoms' Hartree–Fock orbitals. The frontier levels are that calculation's too, where the lowest empty one is often a diffuse state, and the dipole is about the centre of mass.", "tests": "Of 464 species that were searched again with twice the starts, 13 came out over 14 kJ/mol lower with outer waters, which is 2.5 powers of ten in a constant, and 13 as much higher. The largest fall was 25 kJ/mol. Of 925 searches of outer waters on ions that had several, 1 ended over 25 kJ/mol above their middle one, or the lower of two. Such a stray is left out, but wouldn't be noticed in a complex with a ligand, which nearly always has only one. In 189 reactions with no outer waters, ωB97M-V/def2-QZVPPD was 2.9 kJ/mol from the main method on average (4.2% of their free energies' mean size). In 189 reactions with no outer waters, ωB97M-V by Psi4 was 0.9 kJ/mol from the main method on average (1.3% of their free energies' mean size).", "runs": "The runs below include those on rival forms, whose warnings needn't apply to the forms that are used."}, "results": [{"model": "with 12 outer waters", "equation": "[Ce(C₄H₅O₆)(H₂O)₆]³⁺ ⇌ [Ce(C₄H₄O₆)(H₂O)₆]²⁺ + H⁺", "known_error": "Against 183 pKa values of complexes and oxoacids that were measured, or follow from measured constants, ωB97M-V's values with 12 outer waters were 1.6 powers of ten off on average (26% of their mean size), with a mean error of −0.3. The other methods' average misses were: PBE0-D3(BJ) 2.2, r²SCAN-D4 2.6, CCSD(T) 2.1 (on 81). Between like-charged cases that differ only in the ion or the ligand, the 1548 changes were off by 55% of their measured mean size, and 90% of the 1221 of a power of ten or more had the right sign. Within one oxidation state, the 563 changes were off by 80% of their measured mean size, and 85% of the 362 of a power of ten or more had the right sign. The check of ωB97M-V, whose marks were 2 powers of ten, 50% and 85%, was missed. For the 15 with this case's charges, the mean error was −0.6, with a standard deviation of 1.4. For the 9 with this ligand, the mean error was −1.7, with a standard deviation of 3.1. Too few have this ion to give an error for those.", "scatter": "Independent searches of one solute's outer waters scatter by about 6 kJ/mol, which here is a standard deviation of about 1.4 in the value.", "pKa": {"ωB97M-V": -2.3, "PBE0-D3(BJ)": -4.6, "r²SCAN-D4": -5.0}, "agreement": "The 3 methods agree in sign, and span 2.7, or 117% of ωB97M-V's value. They share the structures and the model of the water, whose errors aren't in that spread."}, {"model": "with no outer waters", "equation": "[Ce(C₄H₅O₆)(H₂O)₆]³⁺ ⇌ [Ce(C₄H₄O₆)(H₂O)₆]²⁺ + H⁺", "known_error": "Against 184 pKa values of complexes and oxoacids that were measured, or follow from measured constants, ωB97M-V's values with no outer waters were 3.7 powers of ten off on average (61% of their mean size), with a mean error of −1.6. The other methods' average misses were: PBE0-D3(BJ) 3.7, r²SCAN-D4 3.6, LC-ωPBE-D3(BJ) 3.8, CCSD(T) 4.3 (on 98). Between like-charged cases that differ only in the ion or the ligand, the 1583 changes were off by 91% of their measured mean size, and 87% of the 1256 of a power of ten or more had the right sign. Within one oxidation state, the 564 changes were off by 118% of their measured mean size, and 85% of the 363 of a power of ten or more had the right sign. The check of ωB97M-V, whose marks were 2 powers of ten, 50% and 85%, was missed. For the 15 with this case's charges, the mean error was −6.8, with a standard deviation of 3.8. For the 9 with this ligand, the mean error was −3.4, with a standard deviation of 1.5. Too few have this ion to give an error for those.", "pKa": {"ωB97M-V": -5.4, "PBE0-D3(BJ)": -3.2, "r²SCAN-D4": -4.9, "LC-ωPBE-D3(BJ)": -2.9}, "agreement": "The 4 methods agree in sign, and span 2.5, or 46% of ωB97M-V's value. They share the structures and the model of the water, whose errors aren't in that spread.", "in_another_continuum": {"ωB97M-V in C-PCM": -9.1}}], "free_energy's_parts_kJ_per_mol": {"ωB97M-V energy in a vacuum": 429.7, "ωB97M-V SMD solvation": 700.4, "the protons' cited hydration": -1112.5, "B3LYP-D4 nuclear motion, with spin and symmetry": -48.7, "total with no outer waters": -31.1, "ωB97M-V change to the model with outer waters": 18.0, "total with 12 outer waters": -13.1}, "species": [{"species": "[Ce(C₄H₅O₆)(H₂O)₆]³⁺", "spin": "singlet", "coordination_number": 8, "shape": "dodecahedral", "bonds_to_the_centre": [{"donor": "alcohol O of C₄H₅O₆", "B3LYP-D4_lengths_Å": [2.066], "ωB97M-V_bond_orders": [1.31]}, {"donor": "carboxyl O of C₄H₅O₆", "B3LYP-D4_lengths_Å": [2.494], "ωB97M-V_bond_orders": [0.38]}, {"donor": "H₂O", "B3LYP-D4_lengths_Å": [2.429, 2.464, 2.467, 2.472, 2.494, 2.513], "ωB97M-V_bond_orders": [0.45, 0.41, 0.41, 0.41, 0.39, 0.38]}], "ωB97M-V_charges_e": {"Ce": 1.49, "C₄H₅O₆": 0.15, "H₂O, on average": 0.23}, "the_ligands'_movable_protons_are_on": {"carboxyl O": 2, "alcohol O": 1}, "most_positive_proton": {"on": "O", "ωB97M-V_charge_e": 0.441, "B3LYP-D4_bond_length_Å": 0.972}, "ωB97M-V_levels_eV": {"highest filled": -10.792, "lowest empty": -2.541}, "ωB97M-V_dipole_D": 15.24, "ωB97M-V_SMD_solvation_energy_kJ_per_mol": -1732.4, "B3LYP-D4_zero_point_energy_kJ_per_mol": 651.3, "symmetry_number": 1, "searched": {"relaxations by the learned potential": 480, "constitutions ranked by DFT": 64, "forms that DFT began to relax": 18}, "other_forms": [{"form": "[Ce(C₄H₅O₆)(H₂O)₇]³⁺", "spin": "singlet", "shape": "tricapped trigonal prismatic", "donors": {"carboxyl O of C₄H₅O₆": 1, "alcohol O of C₄H₅O₆": 1, "H₂O": 7}, "the_ligands'_movable_protons_are_on": {"carboxyl O": 2, "alcohol O": 1}, "free_energy_above_it_with_no_outer_waters_kJ_per_mol": {"ωB97M-V": -0.2, "PBE0-D3(BJ)": 8.5, "r²SCAN-D4": 2.1, "LC-ωPBE-D3(BJ)": 7.7}}, {"form": "[Ce(C₄H₅O₆)(H₂O)₆]³⁺", "spin": "singlet", "shape": "dodecahedral", "donors": {"carboxyl O of C₄H₅O₆": 1, "alcohol O of C₄H₅O₆": 1, "H₂O": 6}, "the_ligands'_movable_protons_are_on": {"carboxyl O": 2, "alcohol O": 1}, "free_energy_above_it_with_no_outer_waters_kJ_per_mol": {"ωB97M-V": 7.3, "PBE0-D3(BJ)": 10.4, "r²SCAN-D4": 11.9, "LC-ωPBE-D3(BJ)": 8.4}}], "B3LYP-D4_harmonic_wavenumbers_cm⁻¹": "26i 29 42 49 58 67 74 78 80 93 100 113 117 121 124 130 140 142 145 156 163 177 192 202 225 231 237 248 255 270 290 298 304 312 316 327 336 340 357 370 384 422 466 471 475 487 530 534 542 548 590 636 694 707 749 806 841 858 939 1063 1133 1142 1181 1185 1219 1243 1304 1311 1377 1416 1430 1548 1552 1557 1559 1571 1587 1725 1742 3073 3086 3315 3532 3671 3733 3734 3736 3737 3739 3787 3788 3815 3815 3820 3820 3822", "B3LYP-D4_atoms_Å": "Ce 0.000 0.000 0.000; O -0.842 -3.384 -3.036; C -0.361 -2.290 -2.514; O -0.821 -1.843 -1.465; C 0.769 -1.608 -3.282; O 1.149 -2.421 -4.358; C 1.974 -1.263 -2.347; O 1.543 -0.489 -1.284; C 2.687 -2.526 -1.845; O 2.434 -3.075 -0.787; O 3.599 -2.961 -2.693; H 0.364 -0.640 -3.617; H 2.688 -0.694 -2.965; O -1.201 1.744 1.353; O -2.044 -1.036 0.984; O 1.495 0.591 1.871; O -1.594 0.946 -1.624; O 0.763 -2.050 1.057; O 0.855 2.244 -0.584; H -0.341 -3.585 -3.861; H 1.108 -1.920 -5.187; H 4.007 -3.787 -2.363; H -1.198 1.587 2.313; H -2.131 1.888 1.112; H -2.449 -1.757 0.473; H -2.768 -0.436 1.229; H 2.180 -0.062 2.090; H 1.948 1.449 1.805; H -2.433 0.475 -1.756; H -1.817 1.888 -1.537; H 1.359 -2.518 0.416; H 0.074 -2.680 1.320; H 0.717 2.956 0.064; H 1.782 2.303 -0.867", "forms_compared_with_outer_waters": {"about": "Each is from its own search, and as DFT left it. Their free energies are by ωB97M-V and the learned potential's vibrations, and are unsure by about 10 kJ/mol. ", "forms": [{"form": "[Ce(C₄H₅O₆)(H₂O)₆]³⁺", "spin": "singlet", "shape": "square antiprismatic", "donors": {"carboxyl O of C₄H₅O₆": 1, "alcohol O of C₄H₅O₆": 1, "H₂O": 6}, "the_ligands'_movable_protons_are_on": {"carboxyl O": 2, "alcohol O": 1}, "free_energy_kJ_per_mol": 0}, {"form": "[Ce(C₄H₅O₆)(H₂O)₇]³⁺", "spin": "singlet", "shape": "tricapped trigonal prismatic", "donors": {"carboxyl O of C₄H₅O₆": 1, "alcohol O of C₄H₅O₆": 1, "H₂O": 7}, "the_ligands'_movable_protons_are_on": {"carboxyl O": 2, "alcohol O": 1}, "free_energy_kJ_per_mol": 10}]}, "its_clusters_with_outer_waters": [{"hydrogen_bonds_given_to_the_outer_waters": 13, "hydrogen_bonds_taken_from_them": 4, "ωB97M-V_charge_on_them_e": 0.84, "B3LYP-D4_bonds_to_the_centre_Å": {"alcohol O of C₄H₅O₆": [2.082], "carboxyl O of C₄H₅O₆": [2.59], "H₂O": [2.391, 2.41, 2.426, 2.461, 2.536, 2.544]}, "ωB97M-V_chemical_potential_less_that_with_no_outer_waters_kJ_per_mol": -44.3}], "the_first_cluster's_B3LYP-D4_atoms_Å": "Ce 0.000 0.000 0.000; O -1.506 -2.475 -3.715; C -0.851 -1.636 -2.955; O -1.170 -1.475 -1.779; C 0.299 -0.894 -3.628; O 0.470 -1.391 -4.921; C 1.597 -0.982 -2.764; O 1.360 -0.456 -1.509; C 2.107 -2.428 -2.677; O 1.790 -3.193 -1.772; O 2.886 -2.760 -3.674; H 0.015 0.173 -3.630; H 2.358 -0.385 -3.293; O -0.871 1.521 1.833; O -1.949 -1.146 1.167; O 1.860 0.237 1.539; O -1.698 1.286 -1.087; O 0.765 -2.226 0.519; O 1.033 2.158 -0.577; H -1.079 -2.461 -4.606; H 0.410 -0.645 -5.579; H 3.169 -3.739 -3.628; H -0.521 1.339 2.748; H -1.854 1.459 1.892; H -2.534 -1.669 0.564; H -2.554 -0.479 1.571; H 1.769 -0.381 2.309; H 1.979 1.145 1.937; H -2.639 0.980 -1.019; H -1.710 2.285 -1.042; H 1.074 -2.731 -0.271; H 0.327 -2.803 1.181; H 0.826 2.921 -0.004; H 2.022 2.057 -0.572; O -0.607 -2.960 2.735; H -1.084 -3.703 3.133; H -1.283 -2.361 2.340; O 3.700 -5.231 -3.634; H 3.358 -5.721 -2.869; H 3.393 -5.731 -4.408; O -1.687 3.954 -0.998; H -1.146 4.141 -0.196; H -2.561 4.329 -0.812; O 0.235 1.147 4.257; H -0.293 1.221 5.066; H 0.606 0.231 4.242; O 2.108 2.615 2.773; H 1.572 3.235 2.243; H 1.497 2.308 3.476; O -4.251 0.431 -0.743; H -4.218 -0.551 -0.805; H -4.966 0.723 -1.328; O 1.321 -1.295 3.733; H 0.652 -1.978 3.483; H 1.992 -1.748 4.265; O -0.038 4.031 1.243; H -0.195 4.769 1.851; H -0.479 3.235 1.627; O -3.531 0.981 1.830; H -3.994 0.912 0.962; H -4.211 1.061 2.515; O -3.593 -2.236 -0.701; H -4.033 -3.098 -0.749; H -2.841 -2.263 -1.326; O 0.326 0.658 -6.615; H -0.572 0.817 -6.950; H 0.865 0.523 -7.411; O 3.661 1.565 -0.457; H 3.520 0.901 0.241; H 4.247 2.225 -0.057"}, {"species": "[Ce(C₄H₄O₆)(H₂O)₆]²⁺", "spin": "singlet", "coordination_number": 8, "shape": "square antiprismatic", "bonds_to_the_centre": [{"donor": "alcohol O of C₄H₄O₆", "B3LYP-D4_lengths_Å": [2.089], "ωB97M-V_bond_orders": [1.25]}, {"donor": "carboxyl O of C₄H₄O₆", "B3LYP-D4_lengths_Å": [2.334], "ωB97M-V_bond_orders": [0.61]}, {"donor": "H₂O", "B3LYP-D4_lengths_Å": [2.45, 2.492, 2.496, 2.509, 2.511, 2.54], "ωB97M-V_bond_orders": [0.42, 0.38, 0.38, 0.37, 0.36, 0.36]}], "ωB97M-V_charges_e": {"Ce": 1.47, "C₄H₄O₆": -0.73, "H₂O, on average": 0.21}, "the_ligands'_movable_protons_are_on": {"alcohol O": 1, "carboxyl O": 1}, "most_positive_proton": {"on": "O", "ωB97M-V_charge_e": 0.438, "B3LYP-D4_bond_length_Å": 0.971}, "ωB97M-V_levels_eV": {"highest filled": -10.11, "lowest empty": -2.134}, "ωB97M-V_dipole_D": 28.8, "ωB97M-V_SMD_solvation_energy_kJ_per_mol": -1032.1, "B3LYP-D4_zero_point_energy_kJ_per_mol": 619.5, "symmetry_number": 1, "searched": {"relaxations by the learned potential": 1008, "constitutions ranked by DFT": 128, "forms that DFT began to relax": 30}, "other_forms": [{"form": "[Ce(C₄H₄O₆)(H₂O)₇]²⁺", "spin": "singlet", "shape": "tricapped trigonal prismatic", "donors": {"carboxyl O of C₄H₄O₆": 1, "alcohol O of C₄H₄O₆": 1, "H₂O": 7}, "the_ligands'_movable_protons_are_on": {"alcohol O": 1, "carboxyl O": 1}, "free_energy_above_it_with_no_outer_waters_kJ_per_mol": {"ωB97M-V": 9.4, "PBE0-D3(BJ)": 15.1, "r²SCAN-D4": 7.2, "LC-ωPBE-D3(BJ)": 17.0}}, {"form": "[Ce(C₄H₄O₆)(H₂O)₆]²⁺", "spin": "singlet", "shape": "capped square antiprismatic", "donors": {"carboxyl O of C₄H₄O₆": 1, "alcohol OH of C₄H₄O₆": 1, "alcohol O of C₄H₄O₆": 1, "H₂O": 6}, "the_ligands'_movable_protons_are_on": {"alcohol O, bound to the centre": 1, "carboxyl O": 1}, "free_energy_above_it_with_no_outer_waters_kJ_per_mol": {"ωB97M-V": 6.9, "PBE0-D3(BJ)": 14.2, "r²SCAN-D4": 8.1, "LC-ωPBE-D3(BJ)": 11.9}}], "B3LYP-D4_harmonic_wavenumbers_cm⁻¹": "25 37 44 46 55 64 78 87 91 101 103 118 122 125 129 130 134 145 150 152 172 179 204 223 226 230 237 249 268 270 284 318 322 323 327 333 343 368 388 409 456 463 469 475 478 487 501 518 541 556 600 627 652 752 763 817 848 954 1078 1101 1116 1182 1242 1260 1302 1324 1354 1384 1410 1558 1561 1562 1563 1564 1572 1658 1739 3028 3071 3389 3681 3695 3738 3740 3741 3743 3745 3796 3819 3821 3823 3824 3827", "B3LYP-D4_atoms_Å": "Ce 0.000 0.000 0.000; O 0.742 -0.342 2.186; C -0.069 -0.810 3.071; O 0.170 -0.931 4.275; C -1.429 -1.244 2.495; O -1.540 -0.740 1.202; C -2.614 -0.873 3.418; O -2.673 -1.744 4.521; C -2.642 0.602 3.831; O -2.257 1.521 3.127; O -3.180 0.796 5.023; H -1.424 -2.350 2.471; H -3.537 -1.024 2.832; O -0.629 2.116 1.064; O 1.555 -1.946 -0.074; O -1.589 1.180 -1.521; O 2.203 1.171 0.274; O 1.109 0.179 -2.278; O -0.951 -1.808 -1.460; H -1.821 -1.692 4.990; H -3.216 1.753 5.220; H -1.274 1.917 1.787; H -1.017 2.821 0.523; H 2.413 -1.825 0.365; H 1.749 -2.320 -0.949; H -2.391 1.526 -1.096; H -1.895 0.654 -2.278; H 2.436 1.821 -0.408; H 2.345 1.613 1.127; H 2.075 0.069 -2.270; H 0.945 1.016 -2.743; H -0.757 -1.717 -2.407; H -1.912 -1.934 -1.394", "forms_compared_with_outer_waters": {"about": "Each is from its own search, and as DFT left it. Their free energies are by ωB97M-V and the learned potential's vibrations, and are unsure by about 10 kJ/mol. ", "forms": [{"form": "[Ce(C₄H₄O₆)(H₂O)₆]²⁺", "spin": "singlet", "shape": "square antiprismatic", "donors": {"carboxyl O of C₄H₄O₆": 1, "alcohol O of C₄H₄O₆": 1, "H₂O": 6}, "the_ligands'_movable_protons_are_on": {"alcohol O": 1, "carboxyl O": 1}, "free_energy_kJ_per_mol": 0}, {"form": "[Ce(C₄H₄O₆)(H₂O)₇]²⁺", "spin": "singlet", "shape": "capped square antiprismatic", "donors": {"carboxyl O of C₄H₄O₆": 1, "alcohol O of C₄H₄O₆": 1, "H₂O": 7}, "the_ligands'_movable_protons_are_on": {"alcohol O": 1, "carboxyl O": 1}, "free_energy_kJ_per_mol": 8}]}, "its_clusters_with_outer_waters": [{"hydrogen_bonds_given_to_the_outer_waters": 11, "hydrogen_bonds_taken_from_them": 6, "ωB97M-V_charge_on_them_e": 0.61, "B3LYP-D4_bonds_to_the_centre_Å": {"alcohol O of C₄H₄O₆": [2.1], "carboxyl O of C₄H₄O₆": [2.363], "H₂O": [2.418, 2.441, 2.528, 2.543, 2.544, 2.559]}, "ωB97M-V_chemical_potential_less_that_with_no_outer_waters_kJ_per_mol": -33.4}], "the_first_cluster's_B3LYP-D4_atoms_Å": "Ce 0.000 0.000 0.000; O 0.567 -0.099 2.292; C -0.313 -0.449 3.156; O -0.144 -0.483 4.383; C -1.670 -0.859 2.541; O -1.634 -0.579 1.185; C -2.883 -0.189 3.262; O -2.907 -0.543 4.621; C -2.861 1.319 3.027; O -3.277 1.797 1.963; O -2.326 2.023 3.977; H -1.788 -1.944 2.720; H -3.796 -0.572 2.786; O -0.793 2.292 0.716; O 1.623 -1.790 0.085; O -1.611 0.928 -1.735; O 2.010 1.521 0.439; O 1.259 0.370 -2.179; O -0.914 -1.915 -1.208; H -1.987 -0.496 4.957; H -2.208 3.028 3.738; H -1.719 2.244 1.021; H -0.796 2.898 -0.075; H 2.515 -1.445 0.336; H 1.754 -2.286 -0.771; H -2.528 0.887 -1.344; H -1.628 0.360 -2.522; H 2.081 2.149 -0.320; H 1.854 2.087 1.236; H 2.173 -0.018 -2.199; H 1.405 1.346 -2.257; H -0.681 -1.899 -2.169; H -1.907 -1.968 -1.147; O 1.754 3.022 -1.850; H 2.341 3.590 -2.371; H 0.871 3.459 -1.829; O -1.933 4.488 3.454; H -1.008 4.562 3.170; H -2.480 4.680 2.646; O 2.162 -2.968 -2.292; H 1.445 -2.680 -2.892; H 2.865 -2.297 -2.430; O 3.940 -0.406 0.481; H 4.611 -0.403 1.180; H 3.395 0.408 0.598; O -3.970 0.715 -0.475; H -4.757 1.194 -0.776; H -3.795 1.023 0.446; O 0.096 -1.602 -3.701; H -0.346 -1.493 -4.556; H 0.451 -0.723 -3.443; O -0.876 3.623 -1.602; H -1.272 2.798 -1.951; H -1.596 4.296 -1.565; O 3.768 -0.704 -2.223; H 4.060 -0.586 -1.289; H 4.448 -0.295 -2.780; O -3.586 -1.996 -0.920; H -4.084 -2.263 -1.708; H -3.832 -1.055 -0.762; O -2.910 5.431 -1.213; H -2.639 6.364 -1.209; H -3.652 5.391 -1.839; O 1.140 3.119 2.491; H 1.371 4.050 2.352; H 0.311 2.980 1.979; O -3.644 4.581 1.382; H -3.612 3.605 1.412; H -3.376 4.839 0.474"}], "run_times": ["a search by a learned potential (OrbMol-v2, with a cheap continuum), with single points and forces by B3LYP-D4 in C-PCM water in PySCF, 3 runs (39 to 43 atoms): 2,387 to 3,654 s each on 16 vCPUs (AMD EPYC, Intel Xeon).", "relaxation of the likeliest forms by B3LYP-D4 in C-PCM water, in PySCF, 6 runs (33 to 42 atoms): 2,016 to 3,957 s each on 16 vCPUs (AMD EPYC, Intel Xeon).", "a search by a learned potential (OrbMol-v2, with a cheap continuum and a closed-shell stand-in for the centre), with single points and forces by B3LYP-D4 in C-PCM water in PySCF, 2 runs (39 to 40 atoms): 3,633 to 4,004 s each on 16 vCPUs (AMD EPYC, Intel Xeon).", "a search by a learned potential (OrbMol-v2, with a cheap continuum), with single points by B3LYP-D4 in C-PCM water in PySCF (3 atoms): 18 s on 8 vCPUs (AMD EPYC).", "relaxation of the likeliest forms by B3LYP-D4 in C-PCM water, in PySCF (3 atoms): 17 s on 4 vCPUs (AMD EPYC).", "vibrations by B3LYP-D4 in C-PCM water, in PySCF (3 atoms): 5 s on 4 vCPUs (AMD EPYC).", "def2-TZVPD single points in PySCF, in four functionals in SMD water, and in ωB97M-V also in C-PCM and a vacuum (3 atoms): 11 s on 4 vCPUs (AMD EPYC).", "def2-TZVPD single points in PySCF, in four functionals in SMD water, and in ωB97M-V also in C-PCM and a vacuum, 16 runs (33 to 40 atoms): 990 to 2,173 s each on 16 vCPUs (AMD EPYC, Intel Xeon).", "vibrations by B3LYP-D4 in C-PCM water, in PySCF, 8 runs (33 to 37 atoms): 1,426 to 3,943 s each on 32 vCPUs (AMD EPYC, Intel Xeon).", "a search of outer waters by a learned potential (OrbMol-v2, with a cheap continuum), 4 runs (69 to 73 atoms): 1,011 to 2,735 s each on 32 vCPUs (AMD EPYC, Intel Xeon).", "relaxation with outer waters by B3LYP-D4 in C-PCM water, in PySCF, 8 runs (69 to 73 atoms): 2,262 to 6,450 s each on 32 vCPUs (AMD EPYC, Intel Xeon).", "a search of outer waters by a learned potential (OrbMol-v2, with a cheap continuum), with a closed-shell stand-in for the centre, 4 runs (69 to 73 atoms): 1,686 to 3,416 s each on 32 vCPUs (AMD EPYC, Intel Xeon).", "def2-TZVPD single points in PySCF, in three functionals in SMD water, 4 runs (69 to 73 atoms): 1,920 to 2,247 s each on 60 vCPUs (AMD EPYC, Intel Xeon).", "vibrations with outer waters by B3LYP-D4 in C-PCM water, in PySCF, 12 runs (69 to 70 atoms): 2,933 to 7,671 s each on 32 vCPUs (AMD EPYC, Intel Xeon).", "a search by a learned potential (OrbMol-v2, with a cheap continuum), with single points by B3LYP-D4 in C-PCM water in PySCF (39 atoms): 2,096 s on 16 vCPUs (AMD EPYC).", "def2-TZVPD single points in PySCF, in four functionals in SMD water, and in ωB97M-V also in C-PCM and a vacuum, 3 runs (30 atoms): 1,789 to 2,179 s each on 8 vCPUs (Intel Xeon)."]}